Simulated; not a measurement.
{"formula": "MgPd5Bi", "space_group": "P4/mmm", "property": "Bader charges", "method": {"name": "r²SCAN, with Bader's analysis of the density", "program": "our DFT code", "known_error": "In our tests on over 100 crystals, our DFT code's and VASP's mean charges of an element differed by 0.01 e in the median, and by about 0.3 e at most, in perchlorates, where our DFT code's match a calculation with all the electrons."}, "notes": ["Sites are numbered by element in the order of the structure's list, and are given only where an element's atoms differ by 0.05 e or more.", "A Bader charge is not an oxidation state: in a salt it's usually smaller, and in an alloy it also counts how the atoms share the space.", "Our own script averages the atoms' charges, and gives any maximum of the density on a bond between two like atoms of a non-metal or metalloid to those atoms.", "Electrons between the atoms, as in an electride, count as an atom's unless the density has a maximum there.", "The values leave out spin–orbit coupling."], "values": {"mean_charges_e": {"Mg": 1.62, "Pd": -0.43, "Bi": 0.56}, "charges_of_unlike_sites_e": {"Pd1": -0.53, "Pd2": -0.41}, "mean_basin_volumes_Å3": {"Mg": 5.4, "Pd": 19.0, "Bi": 21.9}}, "structure": {"cell": {"a": 3.98, "c": 7.706}, "sites": [["Mg", "1a", 0, 0, 0], ["Pd", "1c", 0.5, 0.5, 0], ["Pd", "4i", 0, 0.5, 0.2517], ["Bi", "1d", 0.5, 0.5, 0.5]], "relaxed_in": "r²SCAN", "starting_structure": "a calculated one, made by putting other elements into a structure from the Materials Project or the Crystallography Open Database and relaxing it with the learned potential PET-OMat"}, "ground_state": {"method": "r²SCAN", "program": "our DFT code", "energy_above_hull_meV_per_atom": 10, "magnetic_order": "none"}, "run_times": {"this_property": ["Our DFT code, r²SCAN single point with Bader charges (7 atoms, 810 k-points): 17 s on 4 vCPUs (AMD EPYC)."]}}